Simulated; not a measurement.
{"formula": "ZnMoF6", "space_group": "R-3", "property": "effective masses", "method": {"name": "r²SCAN+U without spin–orbit coupling or phonons, as the bare bands' conductivity masses, averaged over each edge's carriers at 300 K", "program": "The DFT code and BoltzTraP2 26.3.1"}, "notes": ["A carrier's mass is the harmonic mean over directions.", "The distance to the next band is the least at one k-point, among the states within 0.1 eV of the edge.", "A density-of-states mass is that of one band with both spins which would hold as many carriers.", "The moments are held in their order, which a real crystal may have lost at 300 K. Another order, even of nearly the same energy, can halve or double a heavy mass.", "Values are capped at 50 mₑ. A heavier mass is only rough, and the interpolation's noise can make it far too light.", "These masses can depend strongly on the U, and with the same U two codes differed by a quarter in one of our tests. Real carriers in such a crystal may hop as small polarons, which are left out.", "Coordinates of k are in the reciprocal axes of the conventional cell.", "The remaining notes are on the crystal's structure and ground state.", "The gap in r²SCAN+U may be too narrow, but a U on Mo or W can also open a gap in a crystal that is really a metal.", "r²SCAN+U can choose the wrong magnetic order, or give one to a crystal that really has none."], "caution": "Some of these results are doubtful; see the notes after them.", "values": {"electron_mass_mₑ": 35, "electron_masses_by_direction_mₑ": {"in the ab plane": "over 50", "along c": 19}, "electron_density_of_states_mass_mₑ": 21, "effective_density_of_conduction_states_at_300_K_per_cm3": 2.5e+21, "conduction_bottom_at": "zone-boundary point k = (0.5, 0, 0.5)", "distance_to_the_next_conduction_band_of_its_spin_eV": 2.57, "distance_to_the_conduction_bottom_of_the_other_spin_eV": 1.14, "hole_mass_mₑ": 8.0, "hole_masses_by_direction_mₑ": {"in the ab plane": 7.2, "along c": 10}, "hole_density_of_states_mass_mₑ": 15, "effective_density_of_valence_states_at_300_K_per_cm3": 1.4e+21, "valence_top_at": "zone-boundary point k = (0, 0.5, 1)", "distance_to_the_next_valence_band_of_its_spin_eV": 0.0, "distance_to_the_valence_top_of_the_other_spin_eV": 2.17}, "structure": {"cell": {"a": 5.077, "c": 14.115}, "sites": [["Zn", "3a", 0, 0, 0], ["Mo", "3b", 0, 0, 0.5], ["F", "18f", 0.0075, 0.3733, 0.2498]], "relaxed_in": "r²SCAN+U (U = 2.7 eV on Mo)", "starting_structure": "a calculated one from the Materials Project"}, "ground_state": {"method": "r²SCAN+U", "program": "dft", "energy_above_hull_meV_per_atom": 0, "magnetic_order": "ferromagnetic", "kind_of_order_is_decided_in_this_method": false}, "notes_on_the_results": {"notes": ["Electrons, whose edge lies at the zone-boundary point k = (0.5, 0, 0.5): 59 mₑ in the ab plane and 19.0 along c, with a harmonic mean of 34.6. Their density-of-states mass, that of one band with both spins which would hold as many carriers as all their valleys do, is 21.5 mₑ. At the edge's own wavevector, the next band of its spin lies 3.37 eV higher. Among the states within 0.1 eV of the edge, that vertical distance falls to about 2.57 eV. The other spin's edge lies about 1.14 eV higher.", "The remaining notes are on the crystal's structure and ground state.", "The magnetic order is undecided, since the lowest states are too close to rank with confidence.", "The gap depends on the order: in r²SCAN+U and on the same k-points, another state, with opposed spins and no net moment, has a gap that is 0.05 eV wider."], "on_the_method": {"known_error": "We have no test on magnets or on bands as narrow as its electrons' and holes', whose masses depend strongly on the functional and the U, and whose real carriers often hop as small polarons."}}, "run_times": {"this_property": ["r²SCAN+U single point with band energies, 5 runs (8 atoms, 8×8×8 k-mesh, spin-polarised): from 9 s (bands at 87 k-points) to 19 s (bands at 320 k-points) on 16 vCPUs (AMD EPYC), summing to 65 s.", "BoltzTraP2, band interpolation and Boltzmann transport (8 atoms, 3 bands, 426 irreducible k-points): 13 s on 4 vCPUs (Intel Xeon).", "Together these used 18 vCPU-minutes."]}}